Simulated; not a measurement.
{"formula": "CsHTe", "space_group": "Amm2", "property": "effective masses", "method": {"name": "r²SCAN+rVV10 without spin–orbit coupling or phonons, as the bare bands' conductivity masses, averaged over each edge's carriers at 300 K", "program": "The DFT code and BoltzTraP2 26.3.1", "known_error": "In our tests against HSE06 with spin–orbit coupling, r²SCAN's mean masses were 8% off for the electrons of 12 semiconductors and 13% off for the holes of nine, which were mostly too light."}, "notes": ["A carrier's mass is the harmonic mean over directions.", "The distance to the next band is the least at one k-point, among the states within 0.1 eV of the edge.", "Spin–orbit coupling on its heavy atoms can change the masses markedly.", "Coordinates of k are in the reciprocal axes of the conventional cell.", "The remaining notes are on the crystal's structure and ground state.", "Without spin–orbit coupling, a narrow gap in r²SCAN+rVV10 of a compound of Sb, Te, Hg or Tl can be too wide as well as too narrow.", "With spin–orbit coupling a gap in r²SCAN+rVV10 is usually too narrow, so it needn't be nearer the real one than the gap without."], "caution": "Some of these results are doubtful; see the notes after them.", "structure": {"cell": {"a": 6.466, "b": 6.083, "c": 10.614}, "sites": [["Cs", "2a", 0, 0, 0], ["Cs", "2b", 0.5, 0, 0.3346], ["H", "4d", 0, 0.0618, 0.3034], ["Te", "4c", 0.2826, 0, 0.6673]], "relaxed_in": "r²SCAN+rVV10", "starting_structure": "a calculated one from the Alexandria database"}, "values": {"electron_mass_mₑ": 0.27, "electron_masses_by_direction_mₑ": {"along a": 0.09, "along b": 21, "along c": 43}, "electron_density_of_states_mass_mₑ": 3.4, "effective_density_of_conduction_states_at_300_K_per_cm3": 1.6e+20, "conduction_bottom_at": "near k = (0.5, 0.31, 0.02)", "distance_to_the_next_conduction_band_eV": 2.36, "hole_mass_mₑ": 1.6, "hole_masses_by_direction_mₑ": {"along a": 0.65, "along c": 5.6, "along b": 5.9}, "hole_density_of_states_mass_mₑ": 3.3, "effective_density_of_valence_states_at_300_K_per_cm3": 1.5e+20, "valence_top_at": "zone-boundary point k = (0, 0, 1)", "distance_to_the_next_valence_band_eV": 0.03}, "ground_state": {"method": "r²SCAN+rVV10", "program": "dft", "energy_above_hull_meV_per_atom": 12, "magnetic_order": "none"}, "notes_on_the_results": {"notes": ["With spin–orbit coupling the valence top is at Γ, so the holes' masses may differ from these."]}, "run_times": {"this_property": ["r²SCAN+rVV10 single point with band energies, 2 runs (6 atoms, 5×5×5 k-mesh): 6 s (bands at 1 k-point) and 12 s (bands at 60 k-points) on 4 vCPUs (AMD EPYC).", "r²SCAN+rVV10 single point with band energies, 5 runs (6 atoms, 5×5×5 k-mesh): from 10 s (bands at 320 k-points) to 13 s (bands at 246 k-points) on 16 vCPUs (Intel Xeon), summing to 59 s.", "BoltzTraP2, band interpolation and Boltzmann transport (6 atoms, 3 bands, 809 irreducible k-points): 26 s on 4 vCPUs (AMD EPYC).", "Together these used 19 vCPU-minutes."]}}